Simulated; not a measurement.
{"formula": "Rb2CaBe2Se4", "space_group": "C2/m", "property": "spin–orbit splittings at the band edges", "method": {"name": "r²SCAN with spin–orbit coupling", "program": "dft", "known_error": "In our tests on 11 semiconductors with no atom heavier than tellurium, r²SCAN's split-off energies were typically 5% under the measured ones (in Carrier and Wei, arXiv:cond-mat/0403409), while its gaps are usually too narrow, and its spin splittings have had only one test against measurement (Sakano et al., arXiv:1205.3005)."}, "notes": ["The bands, and so the gap, were made self-consistent with spin–orbit coupling, with no atom moved.", "The crystal has an inversion, which with time reversal keeps every level twofold, so no band's spins are split.", "Coordinates of k are in the reciprocal axes of the conventional cell.", "The remaining notes are on the crystal's structure and ground state.", "The gap in r²SCAN+rVV10 is typically 20 to 30% too narrow, by our tests."], "structure": {"cell": {"a": 15.325, "b": 3.958, "c": 8.004, "beta": 110.07}, "sites": [["Rb", "4i", 0.1291, 0, 0.5362], ["Ca", "2a", 0, 0, 0], ["Be", "4i", 0.3256, 0, 0.0322], ["Se", "4i", 0.2076, 0, 0.1472], ["Se", "4i", 0.4655, 0, 0.2285]], "relaxed_in": "r²SCAN+rVV10", "starting_structure": "a calculated one from the Alexandria database"}, "values": {"r²SCAN_gap_without_the_coupling_eV": 2.9, "r²SCAN_gap_with_the_coupling_eV": 2.88, "valence_top_at": "near k = (0.93, 0, −0.47)", "conduction_bottom_at": "zone-boundary point k = (1, 0, 0)", "valence_spin_splitting_meV": 0, "valence_spin_splitting_coefficient_α_eV_Å": 0, "conduction_spin_splitting_meV": 0, "conduction_spin_splitting_coefficient_α_eV_Å": 0}, "ground_state": {"method": "r²SCAN+rVV10", "program": "dft", "energy_above_hull_meV_per_atom": 35, "magnetic_order": "none"}, "notes_on_the_results": {"notes": ["Without the coupling, neither edge is a threefold level that lies clear of the other bands, so no split-off energy is given."]}, "run_times": {"this_property": ["r²SCAN single point, 2 runs (9 atoms): 22 s (200 k-points) and 23 s (48 k-points) on 4 vCPUs (Intel Xeon).", "r²SCAN single point with band energies, 2 runs (9 atoms, 48 k-points): 16 s (bands at 36 k-points) and 31 s (bands at 99 k-points) on 4 vCPUs (Intel Xeon).", "r²SCAN+SOC single point with band energies (9 atoms, 48 k-points, with a search for the band edges over many further k-points): 19 s on 16 vCPUs (Intel Xeon).", "Together these used 11 vCPU-minutes."]}}